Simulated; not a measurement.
{"formula": "Fe3Si", "space_group": "R-3m", "property": "the elastic constants, and the bulk, shear and Young's moduli, in a hybrid", "method": {"name": "small strains in a hybrid, starting from the crystal as relaxed in PBE0", "program": "dft", "run_in": "PBE0", "by_quantity": ["elastic constant C₁₁, elastic constant C₁₂, elastic constant C₁₃, elastic constant C₃₃, elastic constant C₄₄, elastic constant C₆₆: PBE0; in the listed cell's axes, as a mean over any domains of the calculated R-3m structure"], "in_general": "The crystal is strained slightly along each independent direction, in the hybrid that relaxed it and its own magnetic order. Each cell's atoms are relaxed on a coarse k-mesh, and r²SCAN's change of stress on a fine one corrects for that, except in a magnetic or correlated insulator, or where a strain nearly closes r²SCAN's gap. The moduli are Hill's means at 0 K. The DFT code relaxes the crystal and each strained cell's atoms, and gives the stresses. Our own scripts combine them and fit the constants.", "caveats": ["The DFT code strained the relaxed crystal in PBE0. Its largest moment is 2.99 μB. Its stresses are corrected for a coarse k-mesh by runs of r²SCAN.", "Those differ slightly, which adds to the error of any difference between the runs, and can by itself fail a check."]}, "caution": "Some of these results are doubtful; see the notes after them.", "structure": {"cell": {"a": 4.009, "c": 21.004}, "sites": [["Fe", "3a", 0, 0, 0], ["Fe", "3b", 0, 0, 0.5], ["Fe", "6c", 0, 0, 0.1249], ["Fe", "6c", 0, 0, 0.3751], ["Si", "6c", 0, 0, 0.2481]], "relaxed_in": "PBE0", "starting_structure": "a measured one from the Crystallography Open Database"}, "values": {"bulk_modulus_in_GPa": 123, "shear_modulus_in_GPa": 84, "Young's_modulus_in_GPa": 205}, "notes_on_the_results": {"notes": ["The DFT code strained the relaxed crystal in PBE0. Its largest moment is 2.99 μB. Its stresses are corrected for a coarse k-mesh by runs of r²SCAN. r²SCAN has next to no gap there, so that correction is rough. With unscreened exchange a metal's shear constants may be further off. HSE06 is poor for d metals. In a magnetic alloy or element, PBE0 has several states of the d orbitals, and one of lower symmetry may lie below this one. In our tests in HSE06 one did in four of eight such metals, by 0.04 to 0.21 eV per atom.", "Elastic constants in GPa (atoms relaxed under strains of about 2%, x along a and y in the plane of a and b): C₁₁ = 308, C₁₂ = 82.8, C₁₃ = 26.5, C₃₃ = 243, C₄₄ = 69.0, C₁₄ = −45.6.", "A polycrystal, by Hill's mean: bulk modulus 123 GPa, shear modulus 83.9 GPa, Young's modulus 205 GPa, Poisson's ratio 0.22. The crystal is so anisotropic that the mean is only a rough guide, since Reuss's and Voigt's bounds put the shear modulus between 69.5 and 98.3 GPa.", "With 196 k-points on the coarse mesh in place of 108, the bulk and shear moduli are 130 and 82.7 GPa, and single strains' stiffnesses move by up to 7%.", "Held at the hybrid's lattice and not its own, and with its atoms relaxed, r²SCAN gives a bulk modulus of 102 GPa and a shear modulus of 61.0 GPa."], "on_the_method": {"caveats": ["With 196 k-points on the coarse mesh in place of 108, the bulk and shear moduli are 130 and 82.7 GPa, and single strains' stiffnesses move by up to 7%.", "r²SCAN has next to no gap there, so that correction is rough. With unscreened exchange a metal's shear constants may be further off. HSE06 is poor for d metals. In a magnetic alloy or element, PBE0 has several states of the d orbitals, and one of lower symmetry may lie below this one. In our tests in HSE06 one did in four of eight such metals, by 0.04 to 0.21 eV per atom."]}}, "run_times": {"this_calculation": ["r²SCAN relaxation in a fixed cell for the elastic constants, 5 runs (8 atoms, 17×17×17 k-mesh, spin-polarised): from 2.2 min (3 steps) to 11 min (4 steps) on 16 vCPUs (AMD EPYC), summing to 39 min.", "PBE0 relaxation in a fixed cell for the elastic constants, 5 runs (8 atoms, 108 k-points, spin-polarised): from 3.2 min (3 steps) to 15 min (7 steps) on 16 vCPUs, summing to 52 min.", "r²SCAN single point for the elastic constants, 9 runs (8 atoms, spin-polarised): from 6 s (108 k-points) to 12 s (196 k-points) on 4 vCPUs (AMD EPYC), summing to 82 s.", "r²SCAN single point for the elastic constants, 5 runs (8 atoms, 17×17×17 k-mesh, spin-polarised): 2.0 to 3.1 min each on 16 vCPUs, summing to 12 min.", "PBE0 single point for the elastic constants, 4 runs (8 atoms, 196 k-points, spin-polarised): 6.2 to 21 min each on 16 vCPUs, summing to 63 min.", "Together these used 44 vCPU-hours."]}}